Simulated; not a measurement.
{"material": "amorphous Si₅₁Ta₃₁Hf₁₈ oxide", "nominal_atomic_percent": {"Hf": 5.71, "O": 68.3, "Si": 16.16, "Ta": 9.83}, "how_its_cells_were_made": "The learned potential PET-MAD-S 1.6 cooled 6 melts of about 102 atoms (starting temperature 4200 to 4500 K) at 93 to 98 K/ps, with its pressure corrected to DFT's, to 45% of their starting temperature, and then to 300 K in a few ps. VASP, in r²SCAN+rVV10 without spin, then relaxed each glass's atoms and volume at 0 K. Springs kept the hot anions from pairing. So fast a quench leaves more disorder than a real glass has, and the composition may really crystallise or unmix.", "cell": "Number 1 of 6. One cell's values scatter about the glass's.", "atoms_in_the_cell": {"Hf": 6, "O": 69, "Si": 16, "Ta": 10}, "structure": {"method": "A learned potential's quench, last relaxed in r²SCAN+rVV10 by our DFT code.", "cubic_cell_side_angstrom": 11.432, "positions_angstrom": {"Hf": [[3.63, 11.06, 10.09], [9.85, 8.03, 9.6], [4.65, 0.95, 2.01], [1.08, 5.47, 10.42], [6.35, 8.41, 10.98], [1.58, 1.83, 11.33]], "O": [[5.15, 11.19, 8.85], [6.62, 9.9, 0.85], [3.14, 6.28, 3.46], [8.52, 1.04, 7.62], [8.69, 8.35, 8.04], [7.75, 8.1, 5.48], [8.01, 11.07, 2.75], [10.49, 10.07, 9.84], [9.33, 3.14, 11.27], [2.85, 5.96, 9.63], [6.01, 1.5, 0.68], [9.51, 3.86, 4.48], [3.51, 2.31, 2.7], [11.37, 8.33, 8.19], [0.33, 7.55, 10.83], [7.23, 5.61, 4.98], [6.7, 2.54, 6.52], [7.22, 2.29, 9.74], [11.09, 5.09, 0.43], [4.67, 5.17, 7.84], [7.0, 10.12, 7.06], [4.45, 3.43, 5.01], [9.83, 5.63, 6.8], [9.37, 10.01, 5.99], [1.97, 9.04, 1.16], [1.74, 10.15, 6.69], [4.51, 9.49, 6.97], [0.28, 3.85, 6.48], [6.25, 6.93, 7.09], [6.07, 1.3, 3.66], [6.13, 6.84, 0.74], [6.09, 6.29, 9.8], [4.63, 4.11, 10.19], [3.86, 10.6, 2.3], [2.0, 6.45, 0.98], [3.33, 0.78, 0.28], [8.42, 8.68, 11.02], [1.53, 2.67, 4.41], [10.97, 11.41, 7.61], [4.25, 9.43, 11.31], [1.12, 1.91, 1.81], [1.85, 4.33, 2.45], [1.73, 3.68, 10.91], [4.24, 1.77, 7.27], [9.02, 5.98, 1.84], [10.3, 10.32, 0.95], [7.14, 4.17, 0.43], [7.26, 4.67, 8.12], [8.7, 0.35, 11.24], [8.78, 8.44, 2.49], [11.25, 7.68, 1.97], [9.17, 6.18, 10.22], [1.69, 1.71, 6.86], [3.98, 0.27, 5.1], [2.02, 10.1, 9.51], [0.02, 5.15, 8.82], [10.95, 1.48, 5.46], [3.14, 8.74, 4.47], [2.66, 3.67, 8.31], [5.34, 7.39, 4.57], [11.37, 0.89, 10.77], [2.59, 1.28, 9.32], [4.29, 8.11, 2.18], [8.17, 2.09, 2.16], [9.63, 3.36, 8.06], [10.1, 6.75, 4.07], [5.96, 8.79, 9.11], [4.2, 5.03, 1.33], [8.42, 1.06, 4.82]], "Si": [[2.84, 5.51, 2.06], [0.74, 2.47, 5.79], [3.66, 4.72, 9.01], [1.96, 2.78, 2.88], [7.71, 1.11, 3.39], [10.27, 11.2, 11.01], [6.1, 5.79, 8.23], [5.72, 9.92, 8.03], [10.7, 4.49, 7.57], [8.22, 9.09, 6.69], [6.57, 6.99, 5.52], [4.02, 7.6, 3.68], [9.83, 7.2, 2.56], [0.99, 7.77, 0.87], [2.81, 2.11, 7.94], [3.57, 9.32, 1.38]], "Ta": [[0.57, 10.03, 8.3], [5.14, 1.97, 5.57], [8.44, 9.89, 1.38], [7.79, 2.82, 8.07], [3.3, 10.11, 5.73], [9.59, 0.44, 6.26], [5.61, 5.17, 0.04], [9.14, 5.44, 5.05], [7.77, 2.06, 0.23], [9.31, 5.01, 0.21]]}}, "density": {"method": "The volume that VASP's r²SCAN+rVV10 gave after the learned potential's quench.", "known_error": "It was 4% from the measured density (root mean square) in 45 oxide glasses and dense films.", "g_per_cm3": 4.93}, "thermal_conductivity": {"method": "Calculated by the harmonic theory of Allen and Feldman, in r²SCAN+rVV10 without spin, by our plane-wave PAW DFT code. That relaxed the cell's atoms again at its volume, to 0.003 eV/Å, and found its force constants by perturbation theory, at 500 eV and Γ. They were interpolated to 4×4×4 wavevectors, with the long-ranged forces of the Born charges. A mode's diffusivity sums its couplings to the others by the heat flux, and we gave that sum's delta function a Gaussian's standard deviation of 1.3 meV, which is four spacings of the lower half of the modes. The modes have Bose–Einstein statistics, and the structure is frozen at every temperature. Anharmonicity, the long free paths of sound waves, any electrons' heat and a film's interfaces are left out.", "known_error": "It usually reads low, and it failed its check on films. For about 55 bulk oxide glasses at room temperature, it gave a median 0.8 of the measured value, and 0.65 to 1.1 for eight in ten. About a quarter of those were measured as diffusivities, which we multiplied by our own heat capacities. For 19 oxide and nitride films the median was 0.8 too, but that range was 0.5 to 1.6, and it predicted the changes between one laboratory's films no better than assuming none. In–Zn and In–Ga–Zn oxides read 0.45 to 0.75, and no oxide of Hf or Zr could be checked. Other temperatures are nearly unchecked, and the cold values can be much lower still, as Si₃N₄'s was at 100 K.", "at_300_k_w_per_m_k": 0.57, "along_x_y_and_z_at_300_k_w_per_m_k": [0.595, 0.518, 0.598], "by_temperature_w_per_m_k": {"100 K": 0.317, "150 K": 0.415, "200 K": 0.482, "250 K": 0.532, "300 K": 0.57, "400 K": 0.626, "500 K": 0.661, "600 K": 0.685}}, "dielectric_response": {"method": "Perturbation theory in r²SCAN+rVV10 by our DFT code, on a shifted 2×2×2 mesh, with the ions' part from the harmonic modes at Γ. One soft mode can dominate that part in a cell.", "known_error": "These weren't themselves checked against measurements. In 356 oxide cells both constants were a median 2% above those of a method in VASP, whose static constant erred by about 25% against measured oxides. That one was 1.6 to 1.8 times too high for five of nine films with much La or Zr, and only 0.4 to 0.6 of the four highest measured constants, those of Nb₂O₅, SrTa₂O₆, LaLuO₃ and a bismuth borate.", "electronic_dielectric_constant": 2.95, "static_dielectric_constant": 7.69, "mean_born_charges_e": {"Hf": 4.59, "O": -1.96, "Si": 3.59, "Ta": 5.02}}, "run_times": ["r²SCAN+rVV10 relaxation, perturbation theory with a field and Allen–Feldman sums in our DFT code (101 atoms): 777 s on 16 vCPUs (AMD EPYC)."]}